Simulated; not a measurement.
{"material": "amorphous In₂Si₂O₇ on GaN", "family": "amorphous insulators on GaN and silicon carbide", "design": {"channel": "GaN", "host": "In", "guest": "Si", "share": 0.5, "nitrogen": 0}, "what": "one periodic stack of amorphous In₂Si₂O₇ and GaN(0001), with two interfaces", "formula": "Ga120In22H18N120O86Si22", "method": "Quenched from the melt with the learned potential PET-MAD, and partly relaxed in r²SCAN with the channel's inner planes held. The barriers use this stack's line-up, HSE06 edges for the channel, and dielectric-dependent PBE0 edges for the vibrating glass. The channel is two mirrored halves, whose backs are capped with hydrogen and face each other across a gap.", "check_against_measurements": {"summary": "Barriers for holes were compared with 18 photoemission values from three groups, mostly of simple oxides on GaN. A change of insulator within one group's values was 0.63 eV off, against 1.03 eV for predicting no change, but among the metal oxides alone it was hardly better than predicting no change. Barriers for electrons failed the same check (1.6 eV off, no better than no change), and oxynitrides, the interface's own dipole and the other properties are unchecked.", "properties": {"barrier for holes": {"bar": "missed, with an error in a change of 0.63 eV, where 0.5 was allowed and predicting no change gives 1.03", "least_change_taken_as_resolved": "0.65 eV"}}, "failed": {"barrier for electrons": "an error in a change of 1.63 eV, against a bar of 0.50 and 1.60 for predicting no change"}}, "known_limit": "Against 12 measured cases on GaN and SiC, ten of this method's conduction edges were within about 0.8 eV, as often high as low. MgO's was about 3 eV too low, and that of an oxide of Al and Ti 1.5 eV too high. So a change in the barrier for electrons between insulators was no better than predicting none.", "caveats": ["By our own rule, a cell is partly crystallised if its cations' strongest Bragg peak is over half a perfect crystal's. Glassy ones have 0.15 to 0.4 of it, and some lie between.", "The hybrid's gaps of these glasses can miss those of real films by about 2 eV either way. Silica's is 9.9 eV against a measured 8.9 (Afanas'ev and Stesmans, 2000), and MgO's barriers on GaN are 2.3 eV for holes and 0.1 for electrons, against a measured 1.2 and 2.8 (Supardan and colleagues, 2019)."], "against_photoemission": "This very pair wasn't compared. In the check's SiO₂ on GaN, the barrier for holes is within 0.1 eV of the median of 2 series of measurements (whose values span 1.2 eV). This design may miss by another amount.", "quench_ps": 13.8, "partly_crystallised": false, "strongest_bragg_peak_of_the_cations": 0.231, "barriers_ev": {"electrons": 0.947, "holes": 1.09}, "r2scan_gap_at_one_k_point_ev": 1.693, "largest_force_left_ev_angstrom": 0.077, "structure_from_learned_potential": {"lattice_angstrom": [[9.567, 5.524, 0.0], [-9.567, 5.524, 0.0], [0.0, 0.0, 47.383]], "sites_fractional": [["Ga", 0.9874, 0.4891, 0.5893], ["Ga", 0.1609, 0.8247, 0.5936], ["Ga", 0.9919, 0.9888, 0.5909], ["Ga", 0.1571, 0.3236, 0.5892], ["Ga", 0.3191, 0.6565, 0.5882], ["Ga", 0.3337, 0.1642, 0.591], ["Ga", 0.4955, 0.4983, 0.5904], ["Ga", 0.6477, 0.8355, 0.5972], ["Ga", 0.507, 0.9982, 0.595], ["Ga", 0.663, 0.3242, 0.5928], ["Ga", 0.8201, 0.6571, 0.5954], ["Ga", 0.8191, 0.147, 0.5954], ["N", 0.1546, 0.6595, 0.5775], ["N", 0.3325, 0.9949, 0.5811], ["N", 0.164, 0.1589, 0.5783], ["N", 0.3256, 0.4898, 0.5775], ["N", 0.4843, 0.8233, 0.5782], ["N", 0.4996, 0.3332, 0.5788], ["N", 0.6587, 0.6698, 0.5809], ["N", 0.8261, 0.9883, 0.5788], ["N", 0.665, 0.164, 0.5775], ["N", 0.8215, 0.4953, 0.5785], ["N", 0.9927, 0.8214, 0.5803], ["N", 0.9921, 0.3232, 0.578], ["Ga", 0.1649, 0.6663, 0.5367], ["Ga", 0.3343, 0.9986, 0.5384], ["Ga", 0.1662, 0.1653, 0.537], ["Ga", 0.3327, 0.4986, 0.5364], ["Ga", 0.5001, 0.8336, 0.5377], ["Ga", 0.5013, 0.3337, 0.5373], ["Ga", 0.6668, 0.6694, 0.5388], ["Ga", 0.8314, 0.9989, 0.5382], ["Ga", 0.6672, 0.1663, 0.5375], ["Ga", 0.8307, 0.4996, 0.5376], ["Ga", 0.9986, 0.8309, 0.5382], ["Ga", 0.9978, 0.3311, 0.5372], ["N", 0.0, 0.5, 0.5238], ["N", 0.1667, 0.8333, 0.5238], ["N", 0.0, 0.0, 0.5238], ["N", 0.1667, 0.3333, 0.5238], ["N", 0.3333, 0.6667, 0.5238], ["N", 0.3333, 0.1667, 0.5238], ["N", 0.5, 0.5, 0.5238], ["N", 0.6667, 0.8333, 0.5238], ["N", 0.5, 0.0, 0.5238], ["N", 0.6667, 0.3333, 0.5238], ["N", 0.8333, 0.6667, 0.5238], ["N", 0.8333, 0.1667, 0.5238], ["Ga", 0.0, 0.5, 0.4825], ["Ga", 0.1667, 0.8333, 0.4825], ["Ga", 0.0, 0.0, 0.4825], ["Ga", 0.1667, 0.3333, 0.4825], ["Ga", 0.3333, 0.6667, 0.4825], ["Ga", 0.3333, 0.1667, 0.4825], ["Ga", 0.5, 0.5, 0.4825], ["Ga", 0.6667, 0.8333, 0.4825], ["Ga", 0.5, 0.0, 0.4825], ["Ga", 0.6667, 0.3333, 0.4825], ["Ga", 0.8333, 0.6667, 0.4825], ["Ga", 0.8333, 0.1667, 0.4825], ["N", 0.1667, 0.6667, 0.469], ["N", 0.3333, 1.0, 0.469], ["N", 0.1667, 0.1667, 0.469], ["N", 0.3333, 0.5, 0.469], ["N", 0.5, 0.8333, 0.469], ["N", 0.5, 0.3333, 0.469], ["N", 0.6667, 0.6667, 0.469], ["N", 0.8333, 1.0, 0.469], ["N", 0.6667, 0.1667, 0.469], ["N", 0.8333, 0.5, 0.469], ["N", 0.0, 0.8333, 0.469], ["N", 1.0, 0.3333, 0.469], ["Ga", 0.1667, 0.6667, 0.4277], ["Ga", 0.3333, 1.0, 0.4277], ["Ga", 0.1667, 0.1667, 0.4277], ["Ga", 0.3333, 0.5, 0.4277], ["Ga", 0.5, 0.8333, 0.4277], ["Ga", 0.5, 0.3333, 0.4277], ["Ga", 0.6667, 0.6667, 0.4277], ["Ga", 0.8333, 1.0, 0.4277], ["Ga", 0.6667, 0.1667, 0.4277], ["Ga", 0.8333, 0.5, 0.4277], ["Ga", 0.0, 0.8333, 0.4277], ["Ga", 1.0, 0.3333, 0.4277], ["N", 0.0, 0.5, 0.4142], ["N", 0.1667, 0.8333, 0.4142], ["N", 0.0, 0.0, 0.4142], ["N", 0.1667, 0.3333, 0.4142], ["N", 0.3333, 0.6667, 0.4142], ["N", 0.3333, 0.1667, 0.4142], ["N", 0.5, 0.5, 0.4142], ["N", 0.6667, 0.8333, 0.4142], ["N", 0.5, 0.0, 0.4142], ["N", 0.6667, 0.3333, 0.4142], ["N", 0.8333, 0.6667, 0.4142], ["N", 0.8333, 0.1667, 0.4142], ["Ga", 0.0, 0.5, 0.3729], ["Ga", 0.1667, 0.8333, 0.3729], ["Ga", 0.0, 0.0, 0.3729], ["Ga", 0.1667, 0.3333, 0.3729], ["Ga", 0.3333, 0.6667, 0.3729], ["Ga", 0.3333, 0.1667, 0.3729], ["Ga", 0.5, 0.5, 0.3729], ["Ga", 0.6667, 0.8333, 0.3729], ["Ga", 0.5, 0.0, 0.3729], ["Ga", 0.6667, 0.3333, 0.3729], ["Ga", 0.8333, 0.6667, 0.3729], ["Ga", 0.8333, 0.1667, 0.3729], ["N", 0.1667, 0.6667, 0.3594], ["N", 0.3333, 1.0, 0.3594], ["N", 0.1667, 0.1667, 0.3594], ["N", 0.3333, 0.5, 0.3594], ["N", 0.5, 0.8333, 0.3594], ["N", 0.5, 0.3333, 0.3594], ["N", 0.6667, 0.6667, 0.3594], ["N", 0.8333, 1.0, 0.3594], ["N", 0.6667, 0.1667, 0.3594], ["N", 0.8333, 0.5, 0.3594], ["N", 0.0, 0.8333, 0.3594], ["N", 1.0, 0.3333, 0.3594], ["H", 0.3333, 1.0, 0.3379], ["H", 0.1667, 0.1667, 0.3379], ["H", 0.3333, 0.5, 0.3379], ["H", 0.5, 0.8333, 0.3379], ["H", 0.6667, 0.6667, 0.3379], ["H", 0.6667, 0.1667, 0.3379], ["H", 0.8333, 0.5, 0.3379], ["H", 0.0, 0.8333, 0.3379], ["H", 1.0, 0.3333, 0.3379], ["Ga", 0.0071, 0.4996, 0.0004], ["Ga", 0.1721, 0.8329, 0.0005], ["Ga", 0.0046, 0.9985, 0.0019], ["Ga", 0.1804, 0.3321, 0.9986], ["Ga", 0.345, 0.6689, 0.9991], ["Ga", 0.3367, 0.1654, 0.001], ["Ga", 0.5072, 0.5046, 0.9996], ["Ga", 0.6777, 0.8376, 0.0028], ["Ga", 0.509, 0.004, 0.0058], ["Ga", 0.671, 0.3426, 0.9983], ["Ga", 0.8435, 0.6683, 0.0003], ["Ga", 0.8424, 0.1646, 0.9987], ["N", 0.1783, 0.6685, 0.0133], ["N", 0.3395, 0.9991, 0.0137], ["N", 0.1708, 0.1647, 0.0145], ["N", 0.3409, 0.5024, 0.0135], ["N", 0.509, 0.8381, 0.0143], ["N", 0.5018, 0.3356, 0.0134], ["N", 0.6747, 0.6679, 0.0138], ["N", 0.8391, 0.0018, 0.0158], ["N", 0.6753, 0.1743, 0.0114], ["N", 0.8385, 0.4983, 0.0142], ["N", 0.0083, 0.834, 0.0148], ["N", 0.0099, 0.3322, 0.0117], ["Ga", 0.1684, 0.6668, 0.0544], ["Ga", 0.3324, 0.9996, 0.0555], ["Ga", 0.1667, 0.1668, 0.055], ["Ga", 0.3341, 0.5, 0.0545], ["Ga", 0.5004, 0.8324, 0.0557], ["Ga", 0.5004, 0.3342, 0.0545], ["Ga", 0.6678, 0.6661, 0.0549], ["Ga", 0.8343, 0.0006, 0.0558], ["Ga", 0.6699, 0.17, 0.0546], ["Ga", 0.834, 0.4998, 0.0547], ["Ga", 0.0006, 0.8332, 0.0552], ["Ga", 0.002, 0.3332, 0.0538], ["N", 0.0, 0.5, 0.0683], ["N", 0.1667, 0.8333, 0.0683], ["N", 0.0, 0.0, 0.0683], ["N", 0.1667, 0.3333, 0.0683], ["N", 0.3333, 0.6667, 0.0683], ["N", 0.3333, 0.1667, 0.0683], ["N", 0.5, 0.5, 0.0683], ["N", 0.6667, 0.8333, 0.0683], ["N", 0.5, 0.0, 0.0683], ["N", 0.6667, 0.3333, 0.0683], ["N", 0.8333, 0.6667, 0.0683], ["N", 0.8333, 0.1667, 0.0683], ["Ga", 0.0, 0.5, 0.1096], ["Ga", 0.1667, 0.8333, 0.1096], ["Ga", 0.0, 0.0, 0.1096], ["Ga", 0.1667, 0.3333, 0.1096], ["Ga", 0.3333, 0.6667, 0.1096], ["Ga", 0.3333, 0.1667, 0.1096], ["Ga", 0.5, 0.5, 0.1096], ["Ga", 0.6667, 0.8333, 0.1096], ["Ga", 0.5, 0.0, 0.1096], ["Ga", 0.6667, 0.3333, 0.1096], ["Ga", 0.8333, 0.6667, 0.1096], ["Ga", 0.8333, 0.1667, 0.1096], ["N", 0.1667, 0.6667, 0.1231], ["N", 0.3333, 1.0, 0.1231], ["N", 0.1667, 0.1667, 0.1231], ["N", 0.3333, 0.5, 0.1231], ["N", 0.5, 0.8333, 0.1231], ["N", 0.5, 0.3333, 0.1231], ["N", 0.6667, 0.6667, 0.1231], ["N", 0.8333, 1.0, 0.1231], ["N", 0.6667, 0.1667, 0.1231], ["N", 0.8333, 0.5, 0.1231], ["N", 0.0, 0.8333, 0.1231], ["N", 1.0, 0.3333, 0.1231], ["Ga", 0.1667, 0.6667, 0.1644], ["Ga", 0.3333, 1.0, 0.1644], ["Ga", 0.1667, 0.1667, 0.1644], ["Ga", 0.3333, 0.5, 0.1644], ["Ga", 0.5, 0.8333, 0.1644], ["Ga", 0.5, 0.3333, 0.1644], ["Ga", 0.6667, 0.6667, 0.1644], ["Ga", 0.8333, 1.0, 0.1644], ["Ga", 0.6667, 0.1667, 0.1644], ["Ga", 0.8333, 0.5, 0.1644], ["Ga", 0.0, 0.8333, 0.1644], ["Ga", 1.0, 0.3333, 0.1644], ["N", 0.0, 0.5, 0.1779], ["N", 0.1667, 0.8333, 0.1779], ["N", 0.0, 0.0, 0.1779], ["N", 0.1667, 0.3333, 0.1779], ["N", 0.3333, 0.6667, 0.1779], ["N", 0.3333, 0.1667, 0.1779], ["N", 0.5, 0.5, 0.1779], ["N", 0.6667, 0.8333, 0.1779], ["N", 0.5, 0.0, 0.1779], ["N", 0.6667, 0.3333, 0.1779], ["N", 0.8333, 0.6667, 0.1779], ["N", 0.8333, 0.1667, 0.1779], ["Ga", 0.0, 0.5, 0.2192], ["Ga", 0.1667, 0.8333, 0.2192], ["Ga", 0.0, 0.0, 0.2192], ["Ga", 0.1667, 0.3333, 0.2192], ["Ga", 0.3333, 0.6667, 0.2192], ["Ga", 0.3333, 0.1667, 0.2192], ["Ga", 0.5, 0.5, 0.2192], ["Ga", 0.6667, 0.8333, 0.2192], ["Ga", 0.5, 0.0, 0.2192], ["Ga", 0.6667, 0.3333, 0.2192], ["Ga", 0.8333, 0.6667, 0.2192], ["Ga", 0.8333, 0.1667, 0.2192], ["N", 0.1667, 0.6667, 0.2328], ["N", 0.3333, 1.0, 0.2328], ["N", 0.1667, 0.1667, 0.2328], ["N", 0.3333, 0.5, 0.2328], ["N", 0.5, 0.8333, 0.2328], ["N", 0.5, 0.3333, 0.2328], ["N", 0.6667, 0.6667, 0.2328], ["N", 0.8333, 1.0, 0.2328], ["N", 0.6667, 0.1667, 0.2328], ["N", 0.8333, 0.5, 0.2328], ["N", 0.0, 0.8333, 0.2328], ["N", 1.0, 0.3333, 0.2328], ["H", 0.3333, 1.0, 0.2543], ["H", 0.1667, 0.1667, 0.2543], ["H", 0.3333, 0.5, 0.2543], ["H", 0.5, 0.8333, 0.2543], ["H", 0.6667, 0.6667, 0.2543], ["H", 0.6667, 0.1667, 0.2543], ["H", 0.8333, 0.5, 0.2543], ["H", 0.0, 0.8333, 0.2543], ["H", 1.0, 0.3333, 0.2543], ["O", 0.7601, 0.6207, 0.6322], ["O", 0.1278, 0.0287, 0.7862], ["In", 0.1934, 0.9269, 0.9226], ["Si", 0.538, 0.0598, 0.8952], ["Si", 0.0193, 0.145, 0.6434], ["O", 0.5657, 0.9678, 0.7853], ["In", 0.8278, 0.3318, 0.6561], ["O", 0.4203, 0.7449, 0.7517], ["O", 0.2821, 0.8402, 0.7804], ["O", 0.1544, 0.8093, 0.9614], ["O", 0.0283, 0.6809, 0.9172], ["O", 0.1753, 0.2897, 0.6332], ["In", 0.1241, 0.598, 0.6538], ["Si", 0.4106, 0.6128, 0.6459], ["O", 0.7582, 0.1339, 0.6731], ["O", 0.0276, 0.2038, 0.7716], ["O", 0.8937, 0.0825, 0.8658], ["O", 0.3128, 0.3337, 0.8074], ["Si", 0.2622, 0.8946, 0.6583], ["O", 0.4871, 0.418, 0.747], ["Si", 0.6096, 0.4566, 0.939], ["O", 0.4393, 0.9911, 0.7402], ["O", 0.827, 0.6994, 0.8062], ["O", 0.5824, 0.4353, 0.8565], ["Si", 0.8465, 0.9887, 0.9494], ["O", 0.5653, 0.7103, 0.9145], ["In", 0.5798, 0.951, 0.6609], ["O", 0.6948, 0.4322, 0.6738], ["O", 0.9793, 0.4734, 0.6838], ["O", 0.322, 0.1344, 0.9629], ["Si", 0.7554, 0.5993, 0.666], ["O", 0.0414, 0.1346, 0.6769], ["In", 0.5734, 0.0516, 0.8249], ["Si", 0.5506, 0.7009, 0.947], ["O", 0.1936, 0.1455, 0.9192], ["O", 0.4348, 0.4814, 0.6328], ["O", 0.6418, 0.7107, 0.7379], ["O", 0.2101, 0.4863, 0.7893], ["Si", 0.5739, 0.1129, 0.7238], ["O", 0.8765, 0.6014, 0.8539], ["O", 0.8484, 0.3079, 0.7736], ["Si", 0.4281, 0.8833, 0.7644], ["O", 0.6099, 0.0024, 0.9164], ["O", 0.7722, 0.5415, 0.7378], ["O", 0.2415, 0.1681, 0.8614], ["O", 0.649, 0.2623, 0.63], ["In", 0.4363, 0.56, 0.7648], ["Si", 0.0494, 0.0722, 0.7634], ["O", 0.3473, 0.7711, 0.8275], ["O", 0.5652, 0.5596, 0.9594], ["O", 0.3545, 0.3052, 0.6779], ["O", 0.2127, 0.9877, 0.6751], ["O", 0.0182, 0.5248, 0.9627], ["O", 0.3663, 0.2136, 0.63], ["O", 0.3499, 0.0063, 0.8243], ["O", 0.1541, 0.7965, 0.6328], ["O", 0.9206, 0.1994, 0.6304], ["In", 0.6743, 0.8881, 0.8873], ["O", 0.8844, 0.3126, 0.8596], ["O", 0.9129, 0.6984, 0.6793], ["O", 0.5313, 0.7314, 0.8554], ["O", 0.2581, 0.7718, 0.6795], ["Si", 0.4109, 0.6667, 0.8318], ["O", 0.4179, 0.686, 0.9637], ["O", 0.5523, 0.7536, 0.6381], ["O", 0.3791, 0.0232, 0.9029], ["O", 0.6939, 0.8397, 0.9625], ["Si", 0.9079, 0.1997, 0.8431], ["Si", 0.0093, 0.6559, 0.9504], ["O", 0.4164, 0.9797, 0.6426], ["O", 0.8785, 0.9515, 0.7641], ["O", 0.2863, 0.4762, 0.7327], ["In", 0.8277, 0.7413, 0.7587], ["O", 0.1222, 0.6, 0.7348], ["Si", 0.2608, 0.8413, 0.8138], ["O", 0.8201, 0.9024, 0.7017], ["O", 0.2548, 0.3347, 0.9634], ["O", 0.6522, 0.996, 0.6182], ["O", 0.6431, 0.3687, 0.9615], ["O", 0.653, 0.6462, 0.6825], ["O", 0.8576, 0.9719, 0.9165], ["O", 0.8765, 0.6639, 0.963], ["O", 0.0014, 0.0054, 0.6295], ["O", 0.8329, 0.1175, 0.9619], ["O", 0.5969, 0.2302, 0.8885], ["In", 0.6521, 0.639, 0.8398], ["O", 0.0594, 0.8959, 0.8906], ["In", 0.9602, 0.6048, 0.7145], ["Si", 0.2112, 0.3942, 0.8161], ["O", 0.5477, 0.8124, 0.6965], ["In", 0.8767, 0.7039, 0.8934], ["In", 0.7967, 0.0914, 0.7746], ["O", 0.5231, 0.0916, 0.6912], ["In", 0.4298, 0.2716, 0.8816], ["O", 0.0975, 0.7701, 0.8223], ["In", 0.045, 0.0695, 0.8859], ["In", 0.0739, 0.4116, 0.755], ["Si", 0.662, 0.7634, 0.705], ["In", 0.028, 0.9215, 0.6976], ["O", 0.3263, 0.5567, 0.6751], ["O", 0.4461, 0.3469, 0.9258], ["O", 0.5632, 0.9963, 0.8656], ["O", 0.0003, 0.7986, 0.7333], ["Si", 0.3277, 0.3211, 0.6451], ["O", 0.975, 0.9811, 0.9643], ["O", 0.6044, 0.2674, 0.7319], ["Si", 0.6241, 0.4059, 0.7477], ["O", 0.658, 0.3973, 0.7809], ["O", 0.2868, 0.5129, 0.841], ["O", 0.7121, 0.5294, 0.9137], ["Si", 0.7753, 0.3687, 0.7942], ["In", 0.2112, 0.293, 0.7096], ["In", 0.3159, 0.6656, 0.7124], ["O", 0.7061, 0.0907, 0.7329], ["O", 0.9646, 0.4808, 0.6271], ["In", 0.2567, 0.1353, 0.8184], ["O", 0.7907, 0.1021, 0.8191], ["O", 0.2865, 0.6133, 0.6265], ["Si", 0.9322, 0.6531, 0.8215], ["O", 0.78, 0.7853, 0.8695], ["O", 0.9095, 0.5129, 0.8059], ["O", 0.025, 0.2945, 0.718], ["O", 0.5052, 0.6464, 0.806], ["O", 0.6804, 0.2704, 0.8207], ["In", 0.7444, 0.3799, 0.8603], ["Si", 0.2953, 0.2415, 0.9437], ["In", 0.8668, 0.1114, 0.7049], ["O", 0.1149, 0.0945, 0.7309], ["O", 0.064, 0.2728, 0.8291], ["In", 0.5114, 0.2298, 0.664]]}, "structure_after_r2scan": {"lattice_angstrom": [[9.567, 5.524, 0.0], [-9.567, 5.524, 0.0], [0.0, 0.0, 47.383]], "sites_fractional": [["Ga", 0.9888, 0.4927, 0.5891], ["Ga", 0.162, 0.8285, 0.5933], ["Ga", 0.9922, 0.9925, 0.5909], ["Ga", 0.1574, 0.327, 0.5891], ["Ga", 0.3204, 0.6604, 0.5877], ["Ga", 0.3337, 0.1674, 0.591], ["Ga", 0.496, 0.5013, 0.5902], ["Ga", 0.6474, 0.8383, 0.5974], ["Ga", 0.5075, 0.0021, 0.5944], ["Ga", 0.6634, 0.3284, 0.5926], ["Ga", 0.8207, 0.661, 0.5951], ["Ga", 0.8185, 0.15, 0.5952], ["N", 0.1557, 0.6631, 0.5773], ["N", 0.3332, 0.9987, 0.5809], ["N", 0.1642, 0.1621, 0.5782], ["N", 0.3261, 0.4929, 0.5774], ["N", 0.4856, 0.8271, 0.5779], ["N", 0.4995, 0.3361, 0.5787], ["N", 0.6589, 0.6721, 0.5806], ["N", 0.8255, 0.9907, 0.5789], ["N", 0.6655, 0.1682, 0.5772], ["N", 0.8228, 0.499, 0.5785], ["N", 0.9934, 0.8252, 0.5802], ["N", 0.9924, 0.3262, 0.5777], ["Ga", 0.1649, 0.6667, 0.5367], ["Ga", 0.3344, 0.9992, 0.5384], ["Ga", 0.1662, 0.1656, 0.537], ["Ga", 0.3326, 0.4989, 0.5364], ["Ga", 0.5004, 0.8341, 0.5375], ["Ga", 0.5013, 0.3341, 0.5373], ["Ga", 0.6668, 0.6696, 0.5387], ["Ga", 0.8312, 0.9991, 0.5382], ["Ga", 0.6673, 0.1669, 0.5373], ["Ga", 0.8308, 0.5, 0.5377], ["Ga", 0.9986, 0.8313, 0.5383], ["Ga", 0.9979, 0.3315, 0.5371], ["N", 0.0, 0.5, 0.5238], ["N", 0.1667, 0.8333, 0.5238], ["N", 0.0, 0.0, 0.5238], ["N", 0.1667, 0.3333, 0.5238], ["N", 0.3333, 0.6667, 0.5238], ["N", 0.3333, 0.1667, 0.5238], ["N", 0.5, 0.5, 0.5238], ["N", 0.6667, 0.8333, 0.5238], ["N", 0.5, 0.0, 0.5238], ["N", 0.6667, 0.3333, 0.5238], ["N", 0.8333, 0.6667, 0.5238], ["N", 0.8333, 0.1667, 0.5238], ["Ga", 0.0, 0.5, 0.4825], ["Ga", 0.1667, 0.8333, 0.4825], ["Ga", 0.0, 0.0, 0.4825], ["Ga", 0.1667, 0.3333, 0.4825], ["Ga", 0.3333, 0.6667, 0.4825], ["Ga", 0.3333, 0.1667, 0.4825], ["Ga", 0.5, 0.5, 0.4825], ["Ga", 0.6667, 0.8333, 0.4825], ["Ga", 0.5, 0.0, 0.4825], ["Ga", 0.6667, 0.3333, 0.4825], ["Ga", 0.8333, 0.6667, 0.4825], ["Ga", 0.8333, 0.1667, 0.4825], ["N", 0.1667, 0.6667, 0.469], ["N", 0.3333, 1.0, 0.469], ["N", 0.1667, 0.1667, 0.469], ["N", 0.3333, 0.5, 0.469], ["N", 0.5, 0.8333, 0.469], ["N", 0.5, 0.3333, 0.469], ["N", 0.6667, 0.6667, 0.469], ["N", 0.8333, 1.0, 0.469], ["N", 0.6667, 0.1667, 0.469], ["N", 0.8333, 0.5, 0.469], ["N", 0.0, 0.8333, 0.469], ["N", 1.0, 0.3333, 0.469], ["Ga", 0.1667, 0.6667, 0.4277], ["Ga", 0.3333, 1.0, 0.4277], ["Ga", 0.1667, 0.1667, 0.4277], ["Ga", 0.3333, 0.5, 0.4277], ["Ga", 0.5, 0.8333, 0.4277], ["Ga", 0.5, 0.3333, 0.4277], ["Ga", 0.6667, 0.6667, 0.4277], ["Ga", 0.8333, 1.0, 0.4277], ["Ga", 0.6667, 0.1667, 0.4277], ["Ga", 0.8333, 0.5, 0.4277], ["Ga", 0.0, 0.8333, 0.4277], ["Ga", 1.0, 0.3333, 0.4277], ["N", 0.0, 0.5, 0.4142], ["N", 0.1667, 0.8333, 0.4142], ["N", 0.0, 0.0, 0.4142], ["N", 0.1667, 0.3333, 0.4142], ["N", 0.3333, 0.6667, 0.4142], ["N", 0.3333, 0.1667, 0.4142], ["N", 0.5, 0.5, 0.4142], ["N", 0.6667, 0.8333, 0.4142], ["N", 0.5, 0.0, 0.4142], ["N", 0.6667, 0.3333, 0.4142], ["N", 0.8333, 0.6667, 0.4142], ["N", 0.8333, 0.1667, 0.4142], ["Ga", 0.0, 0.5, 0.3729], ["Ga", 0.1667, 0.8333, 0.3729], ["Ga", 0.0, 0.0, 0.3729], ["Ga", 0.1667, 0.3333, 0.3729], ["Ga", 0.3333, 0.6667, 0.3729], ["Ga", 0.3333, 0.1667, 0.3729], ["Ga", 0.5, 0.5, 0.3729], ["Ga", 0.6667, 0.8333, 0.3729], ["Ga", 0.5, 0.0, 0.3729], ["Ga", 0.6667, 0.3333, 0.3729], ["Ga", 0.8333, 0.6667, 0.3729], ["Ga", 0.8333, 0.1667, 0.3729], ["N", 0.1667, 0.6667, 0.3594], ["N", 0.3333, 1.0, 0.3594], ["N", 0.1667, 0.1667, 0.3594], ["N", 0.3333, 0.5, 0.3594], ["N", 0.5, 0.8333, 0.3594], ["N", 0.5, 0.3333, 0.3594], ["N", 0.6667, 0.6667, 0.3594], ["N", 0.8333, 1.0, 0.3594], ["N", 0.6667, 0.1667, 0.3594], ["N", 0.8333, 0.5, 0.3594], ["N", 0.0, 0.8333, 0.3594], ["N", 1.0, 0.3333, 0.3594], ["H", 0.3333, 1.0, 0.3379], ["H", 0.1667, 0.1667, 0.3379], ["H", 0.3333, 0.5, 0.3379], ["H", 0.5, 0.8333, 0.3379], ["H", 0.6667, 0.6667, 0.3379], ["H", 0.6667, 0.1667, 0.3379], ["H", 0.8333, 0.5, 0.3379], ["H", 0.0, 0.8333, 0.3379], ["H", 1.0, 0.3333, 0.3379], ["Ga", 0.0063, 0.5015, 0.9996], ["Ga", 0.1714, 0.8346, 1.0], ["Ga", 0.0033, 0.9993, 0.0014], ["Ga", 0.1793, 0.333, 0.9982], ["Ga", 0.3436, 0.6696, 0.9991], ["Ga", 0.336, 0.1667, 0.0008], ["Ga", 0.507, 0.5059, 0.9997], ["Ga", 0.6765, 0.8386, 0.0028], ["Ga", 0.5077, 0.0045, 0.0058], ["Ga", 0.6697, 0.3436, 0.9979], ["Ga", 0.8426, 0.6694, 0.0003], ["Ga", 0.8409, 0.1658, 0.9983], ["N", 0.1774, 0.67, 0.013], ["N", 0.3385, 0.0002, 0.0136], ["N", 0.1699, 0.1657, 0.0142], ["N", 0.3402, 0.503, 0.0133], ["N", 0.508, 0.8385, 0.0143], ["N", 0.5014, 0.3369, 0.0133], ["N", 0.6743, 0.6693, 0.0138], ["N", 0.8383, 0.0031, 0.0156], ["N", 0.6744, 0.1754, 0.0113], ["N", 0.8379, 0.4994, 0.0139], ["N", 0.0078, 0.8354, 0.0146], ["N", 0.0091, 0.3341, 0.0113], ["Ga", 0.1681, 0.667, 0.0542], ["Ga", 0.3321, 0.9996, 0.0554], ["Ga", 0.1665, 0.1668, 0.0548], ["Ga", 0.3339, 0.4998, 0.0544], ["Ga", 0.5003, 0.8324, 0.0557], ["Ga", 0.5003, 0.3344, 0.0545], ["Ga", 0.6679, 0.6663, 0.0549], ["Ga", 0.8344, 0.0008, 0.0556], ["Ga", 0.67, 0.1703, 0.0545], ["Ga", 0.8339, 0.4999, 0.0545], ["Ga", 0.0006, 0.8335, 0.0551], ["Ga", 0.002, 0.3337, 0.0536], ["N", 0.0, 0.5, 0.0683], ["N", 0.1667, 0.8333, 0.0683], ["N", 0.0, 0.0, 0.0683], ["N", 0.1667, 0.3333, 0.0683], ["N", 0.3333, 0.6667, 0.0683], ["N", 0.3333, 0.1667, 0.0683], ["N", 0.5, 0.5, 0.0683], ["N", 0.6667, 0.8333, 0.0683], ["N", 0.5, 0.0, 0.0683], ["N", 0.6667, 0.3333, 0.0683], ["N", 0.8333, 0.6667, 0.0683], ["N", 0.8333, 0.1667, 0.0683], ["Ga", 0.0, 0.5, 0.1096], ["Ga", 0.1667, 0.8333, 0.1096], ["Ga", 0.0, 0.0, 0.1096], ["Ga", 0.1667, 0.3333, 0.1096], ["Ga", 0.3333, 0.6667, 0.1096], ["Ga", 0.3333, 0.1667, 0.1096], ["Ga", 0.5, 0.5, 0.1096], ["Ga", 0.6667, 0.8333, 0.1096], ["Ga", 0.5, 0.0, 0.1096], ["Ga", 0.6667, 0.3333, 0.1096], ["Ga", 0.8333, 0.6667, 0.1096], ["Ga", 0.8333, 0.1667, 0.1096], ["N", 0.1667, 0.6667, 0.1231], ["N", 0.3333, 1.0, 0.1231], ["N", 0.1667, 0.1667, 0.1231], ["N", 0.3333, 0.5, 0.1231], ["N", 0.5, 0.8333, 0.1231], ["N", 0.5, 0.3333, 0.1231], ["N", 0.6667, 0.6667, 0.1231], ["N", 0.8333, 1.0, 0.1231], ["N", 0.6667, 0.1667, 0.1231], ["N", 0.8333, 0.5, 0.1231], ["N", 0.0, 0.8333, 0.1231], ["N", 1.0, 0.3333, 0.1231], ["Ga", 0.1667, 0.6667, 0.1644], ["Ga", 0.3333, 1.0, 0.1644], ["Ga", 0.1667, 0.1667, 0.1644], ["Ga", 0.3333, 0.5, 0.1644], ["Ga", 0.5, 0.8333, 0.1644], ["Ga", 0.5, 0.3333, 0.1644], ["Ga", 0.6667, 0.6667, 0.1644], ["Ga", 0.8333, 1.0, 0.1644], ["Ga", 0.6667, 0.1667, 0.1644], ["Ga", 0.8333, 0.5, 0.1644], ["Ga", 0.0, 0.8333, 0.1644], ["Ga", 1.0, 0.3333, 0.1644], ["N", 0.0, 0.5, 0.1779], ["N", 0.1667, 0.8333, 0.1779], ["N", 0.0, 0.0, 0.1779], ["N", 0.1667, 0.3333, 0.1779], ["N", 0.3333, 0.6667, 0.1779], ["N", 0.3333, 0.1667, 0.1779], ["N", 0.5, 0.5, 0.1779], ["N", 0.6667, 0.8333, 0.1779], ["N", 0.5, 0.0, 0.1779], ["N", 0.6667, 0.3333, 0.1779], ["N", 0.8333, 0.6667, 0.1779], ["N", 0.8333, 0.1667, 0.1779], ["Ga", 0.0, 0.5, 0.2192], ["Ga", 0.1667, 0.8333, 0.2192], ["Ga", 0.0, 0.0, 0.2192], ["Ga", 0.1667, 0.3333, 0.2192], ["Ga", 0.3333, 0.6667, 0.2192], ["Ga", 0.3333, 0.1667, 0.2192], ["Ga", 0.5, 0.5, 0.2192], ["Ga", 0.6667, 0.8333, 0.2192], ["Ga", 0.5, 0.0, 0.2192], ["Ga", 0.6667, 0.3333, 0.2192], ["Ga", 0.8333, 0.6667, 0.2192], ["Ga", 0.8333, 0.1667, 0.2192], ["N", 0.1667, 0.6667, 0.2328], ["N", 0.3333, 1.0, 0.2328], ["N", 0.1667, 0.1667, 0.2328], ["N", 0.3333, 0.5, 0.2328], ["N", 0.5, 0.8333, 0.2328], ["N", 0.5, 0.3333, 0.2328], ["N", 0.6667, 0.6667, 0.2328], ["N", 0.8333, 1.0, 0.2328], ["N", 0.6667, 0.1667, 0.2328], ["N", 0.8333, 0.5, 0.2328], ["N", 0.0, 0.8333, 0.2328], ["N", 1.0, 0.3333, 0.2328], ["H", 0.3333, 1.0, 0.2543], ["H", 0.1667, 0.1667, 0.2543], ["H", 0.3333, 0.5, 0.2543], ["H", 0.5, 0.8333, 0.2543], ["H", 0.6667, 0.6667, 0.2543], ["H", 0.6667, 0.1667, 0.2543], ["H", 0.8333, 0.5, 0.2543], ["H", 0.0, 0.8333, 0.2543], ["H", 1.0, 0.3333, 0.2543], ["O", 0.7625, 0.6279, 0.6319], ["O", 0.1249, 0.0395, 0.7859], ["In", 0.188, 0.9296, 0.9209], ["Si", 0.5356, 0.0651, 0.8949], ["Si", 0.019, 0.1506, 0.6433], ["O", 0.5623, 0.9748, 0.7855], ["In", 0.8305, 0.3425, 0.6562], ["O", 0.4201, 0.7553, 0.7513], ["O", 0.279, 0.8466, 0.7806], ["O", 0.1528, 0.8154, 0.9607], ["O", 0.0236, 0.6891, 0.9168], ["O", 0.1753, 0.2943, 0.6326], ["In", 0.1299, 0.6061, 0.6539], ["Si", 0.4146, 0.6195, 0.6456], ["O", 0.7597, 0.1446, 0.6731], ["O", 0.0236, 0.2133, 0.7707], ["O", 0.8904, 0.0925, 0.8662], ["O", 0.3115, 0.3425, 0.8071], ["Si", 0.2636, 0.9032, 0.6582], ["O", 0.4851, 0.4271, 0.7473], ["Si", 0.6064, 0.4592, 0.9389], ["O", 0.4364, 0.0015, 0.7409], ["O", 0.8208, 0.706, 0.8064], ["O", 0.5772, 0.4373, 0.8562], ["Si", 0.8432, 0.9895, 0.9491], ["O", 0.5617, 0.7118, 0.9146], ["In", 0.5823, 0.9616, 0.6608], ["O", 0.6971, 0.4416, 0.6738], ["O", 0.9809, 0.4875, 0.6835], ["O", 0.323, 0.1398, 0.9628], ["Si", 0.7572, 0.6084, 0.6659], ["O", 0.0418, 0.1429, 0.6767], ["In", 0.5704, 0.0608, 0.8248], ["Si", 0.5471, 0.7027, 0.947], ["O", 0.1908, 0.1458, 0.9191], ["O", 0.4349, 0.4857, 0.6324], ["O", 0.6413, 0.7195, 0.7373], ["O", 0.2086, 0.4924, 0.7885], ["Si", 0.5716, 0.1215, 0.7243], ["O", 0.8747, 0.6102, 0.8542], ["O", 0.8446, 0.3158, 0.7737], ["Si", 0.4252, 0.8914, 0.7646], ["O", 0.6042, 0.0046, 0.9161], ["O", 0.7704, 0.5499, 0.738], ["O", 0.2388, 0.1771, 0.8614], ["O", 0.6518, 0.2727, 0.6299], ["In", 0.4322, 0.5678, 0.7649], ["Si", 0.046, 0.0819, 0.763], ["O", 0.3407, 0.7781, 0.8278], ["O", 0.5615, 0.5612, 0.9593], ["O", 0.3531, 0.3118, 0.6778], ["O", 0.2104, 0.9944, 0.6745], ["O", 0.0172, 0.5314, 0.9619], ["O", 0.3666, 0.2193, 0.6299], ["O", 0.3464, 0.0156, 0.8239], ["O", 0.1587, 0.8036, 0.6324], ["O", 0.92, 0.2032, 0.6299], ["In", 0.6663, 0.8894, 0.8871], ["O", 0.8891, 0.3276, 0.8583], ["O", 0.9145, 0.7092, 0.679], ["O", 0.5206, 0.7334, 0.8562], ["O", 0.2618, 0.7818, 0.6793], ["Si", 0.4029, 0.6728, 0.8323], ["O", 0.4137, 0.6883, 0.9634], ["O", 0.5572, 0.7584, 0.6372], ["O", 0.3764, 0.0331, 0.9018], ["O", 0.6908, 0.8419, 0.9624], ["Si", 0.9069, 0.2084, 0.843], ["Si", 0.0074, 0.6628, 0.9501], ["O", 0.4181, 0.9902, 0.6427], ["O", 0.8753, 0.9609, 0.7634], ["O", 0.2864, 0.4864, 0.732], ["In", 0.8251, 0.7498, 0.7589], ["O", 0.1222, 0.6102, 0.7344], ["Si", 0.2565, 0.8499, 0.8139], ["O", 0.8198, 0.9112, 0.7006], ["O", 0.2472, 0.3355, 0.9624], ["O", 0.6509, 0.001, 0.618], ["O", 0.6423, 0.3724, 0.9612], ["O", 0.6536, 0.6548, 0.682], ["O", 0.8518, 0.9703, 0.9162], ["O", 0.8736, 0.6687, 0.9627], ["O", 0.001, 0.0108, 0.6294], ["O", 0.8321, 0.1202, 0.9614], ["O", 0.5986, 0.236, 0.8883], ["In", 0.6407, 0.6402, 0.8397], ["O", 0.0545, 0.9019, 0.8888], ["In", 0.9589, 0.6146, 0.7146], ["Si", 0.2078, 0.4008, 0.8156], ["O", 0.5476, 0.8198, 0.6956], ["In", 0.8697, 0.712, 0.8932], ["In", 0.7935, 0.0994, 0.7749], ["O", 0.522, 0.0982, 0.6915], ["In", 0.4276, 0.2723, 0.8817], ["O", 0.0926, 0.7799, 0.8217], ["In", 0.0422, 0.0778, 0.8858], ["In", 0.0715, 0.4208, 0.7543], ["Si", 0.6624, 0.772, 0.7045], ["In", 0.0281, 0.9307, 0.6976], ["O", 0.3274, 0.5652, 0.6745], ["O", 0.4434, 0.3493, 0.9256], ["O", 0.5582, 0.001, 0.8652], ["O", 0.9976, 0.8073, 0.7332], ["Si", 0.3272, 0.3259, 0.645], ["O", 0.9727, 0.9829, 0.9638], ["O", 0.6024, 0.2767, 0.7317], ["Si", 0.6222, 0.4146, 0.7479], ["O", 0.6545, 0.4033, 0.781], ["O", 0.2777, 0.5186, 0.8408], ["O", 0.7083, 0.5322, 0.9133], ["Si", 0.7726, 0.3769, 0.7946], ["In", 0.2109, 0.3025, 0.7095], ["In", 0.3162, 0.6753, 0.7122], ["O", 0.7034, 0.0985, 0.7332], ["O", 0.9719, 0.4857, 0.627], ["In", 0.2512, 0.1433, 0.8185], ["O", 0.7879, 0.1099, 0.8194], ["O", 0.2922, 0.6231, 0.6261], ["Si", 0.9273, 0.662, 0.8217], ["O", 0.7717, 0.7893, 0.8685], ["O", 0.9057, 0.5223, 0.8059], ["O", 0.0246, 0.3054, 0.717], ["O", 0.4986, 0.6545, 0.8064], ["O", 0.6782, 0.279, 0.821], ["In", 0.745, 0.3892, 0.8606], ["Si", 0.2927, 0.2438, 0.9435], ["In", 0.8658, 0.1196, 0.7053], ["O", 0.1121, 0.104, 0.7306], ["O", 0.0612, 0.276, 0.8283], ["In", 0.5142, 0.238, 0.6641]]}, "definitions": "The barrier for holes is the channel's valence edge less the insulator's, and that for electrons is the insulator's conduction edge less the channel's. By our own rule, the glass's valence edge passes over one filled level for every 20 anions, which in oxides usually puts it 0.2 to 0.7 eV under the highest, and with nitrogen can put it further. Its conduction edge passes over up to as many empty levels that are spread over fewer than ten atoms.", "run_times": ["r²SCAN and HSE06 on the channel's crystal (4 atoms): 11 s on 16 vCPUs (Intel Xeon).", "melt, quench and vibrations of the glass with PET-MAD, 6 runs (121 atoms): 1,505 to 3,036 s each on 4 vCPUs (AMD EPYC, Intel Xeon).", "r²SCAN relaxation of the glass in the DFT code, 6 runs (121 atoms): 483 to 802 s each on 16 vCPUs (AMD EPYC, Intel Xeon).", "levels of the glass in the DFT code, once with HSE06 and twice with dielectric-dependent PBE0, 6 runs (121 atoms): 249 to 633 s each on 16 vCPUs (AMD EPYC, Intel Xeon).", "melt and quench of the insulator on the channel with PET-MAD, 10 runs (298 atoms): 911 to 1,715 s each on 16 vCPUs (AMD EPYC, Intel Xeon).", "r²SCAN relaxation of the stack in the DFT code, 10 runs (388 atoms): 369 to 1,154 s each on 16 vCPUs (AMD EPYC, Intel Xeon)."]}